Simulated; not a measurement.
{"formula": "Bi2InS4Cl", "space_group": "C2/m", "property": "orbital make-up of the electronic states", "method": {"name": "r²SCAN+rVV10, with Löwdin's projections of the states", "program": "our DFT code", "known_error": "In our tests on 61 crystals, our DFT code and VASP agreed within 0.05 eV on a centre and 1 point on a share nine times in ten, but another choice of orbitals often changes a share by 10 to 60% of itself, and typically moves a centre by 0.1 eV, or by 0.3 for an early metal's d and 0.7 for a metal's p."}, "notes": ["Our DFT code projects the states on free atoms' orbitals, made orthogonal by Löwdin's method, and our own script averages over energy, so counts and shares are approximate.", "A shell's centre is the mean energy of the middle 80% of its filled states, over all its element's atoms, and its marks are the means around their 10% and 90% points. Its count includes its share of the bonds, so a formally empty shell has one too.", "Energies are from the valence-band top, and states are counted down to −17 eV. A shell may have gaps between its marks, so its centre is a mean and needn't be a level. Weight in a distant band can pull a mark far out, and the centre too.", "The shares of the highest filled and the lowest empty state are means over any states that are degenerate with them. Those within 0.3 eV can differ, since a flatter band nearby can outweigh that state.", "The rest of the states lies in shells that aren't named, such as most elements' outer s, or in no orbital, as between the atoms.", "These states are calculated without spin–orbit coupling, which would split Bi 6p and In 5p.", "The remaining notes are on the crystal's structure and ground state.", "Without spin–orbit coupling, the gap in r²SCAN+rVV10 of a compound of Pb, Bi or Po can be far wider than the real one, as it is in PbTe and Bi₂Te₃.", "With spin–orbit coupling a gap in r²SCAN+rVV10 is usually too narrow, so it needn't be nearer the real one than the gap without."], "values": {"filled_shells": {"Bi 6s": {"electrons_per_atom": 1.9, "centre_eV": -9.53, "lower_mark_eV": -13.2, "upper_mark_eV": -3.2}, "Bi 6p": {"electrons_per_atom": 2.1, "centre_eV": null, "lower_mark_eV": null, "upper_mark_eV": -1.2}, "In 5s": {"electrons_per_atom": 0.9, "centre_eV": -5.88, "lower_mark_eV": -12.7, "upper_mark_eV": -3.2}, "In 5p": {"electrons_per_atom": 1.6, "centre_eV": null, "lower_mark_eV": null, "upper_mark_eV": -1.4}, "S 3p": {"electrons_per_atom": 4.6, "centre_eV": -1.98, "lower_mark_eV": -4.9, "upper_mark_eV": -0.4}, "Cl 3p": {"electrons_per_atom": 5.6, "centre_eV": -1.84, "lower_mark_eV": -3.7, "upper_mark_eV": -0.6}}, "shares_within_0.3_eV_of_the_valence_band_top_percent": {"S 3p": 84, "Cl 3p": 8, "Bi 6s": 3, "Bi 6p": 2, "In 5p": 1, "the rest": 2}, "shares_within_0.3_eV_of_the_conduction_band_bottom_percent": {"Bi 6p": 37, "S 3p": 23, "In 5s": 18, "In 5p": 3, "Bi 6s": 1, "the rest": 18}, "shares_of_the_highest_filled_state_percent": {"S 3p": 96, "Bi 6s": 1, "Cl 3p": 1, "the rest": 2}, "shares_of_the_lowest_empty_state_percent": {"Bi 6p": 39, "S 3p": 20, "In 5s": 18, "In 5p": 3, "Bi 6s": 1, "the rest": 20}}, "structure": {"cell": {"a": 12.382, "b": 3.908, "c": 8.47, "beta": 115.01}, "sites": [["Bi", "4i", 0.2035, 0, 0.7234], ["In", "2a", 0, 0, 0], ["S", "4i", 0.1623, 0, 0.3179], ["S", "4i", 0.3749, 0, 0.0549], ["Cl", "2d", 0, 0.5, 0.5]], "relaxed_in": "r²SCAN+rVV10", "starting_structure": "a calculated one from the Materials Project"}, "ground_state": {"method": "r²SCAN+rVV10", "program": "our DFT code", "energy_above_hull_meV_per_atom": 0, "magnetic_order": "none"}, "notes_on_the_results": {"notes": ["Part of Bi 6p lies far down, among the s bands, which pull its lower mark down to −11.7 eV, and can pull its centre too, which comes out at −3.78 eV, so neither is given as a value.", "Part of In 5p lies far down, among the s bands, which pull its lower mark down to −13.1 eV, and can pull its centre too, which comes out at −6.28 eV, so neither is given as a value."]}, "run_times": {"this_property": ["Our DFT code, r²SCAN+rVV10 single point with density of states (8 atoms, 7×7×7 k-mesh, 16×16×16 k-mesh for the density of states): 79 s on 16 vCPUs (AMD EPYC)."]}}